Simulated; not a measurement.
{"formula": "KNaOsCl6", "space_group": "P312", "property": "effective masses", "method": {"name": "r²SCAN+rVV10 without spin–orbit coupling or phonons, as the bare bands' conductivity masses, averaged over each edge's carriers at 300 K", "program": "The DFT code and BoltzTraP2 26.3.1"}, "notes": ["A carrier's mass is the harmonic mean over directions.", "The distance to the next band is the least at one k-point, among the states within 0.1 eV of the edge.", "The masses are averaged over magnetic domains.", "Spin–orbit coupling on its heavy atoms can change the masses markedly.", "The moments are held in their order, which a real crystal may have lost at 300 K. Another order, even of nearly the same energy, can halve or double a heavy mass.", "Values are capped at 50 mₑ. A heavier mass is only rough, and the interpolation's noise can make it far too light.", "The remaining notes are on the crystal's structure and ground state.", "Without a U, the gap in r²SCAN+rVV10 of a compound with moments on an open d shell can be several times too narrow.", "The magnetic orders were compared without spin–orbit coupling, which is strong on Os, and can change which is lowest.", "r²SCAN+rVV10 can choose the wrong magnetic order, or give one to a crystal that really has none."], "caution": "Some of these results are doubtful; see the notes after them.", "values": {"electron_mass_mₑ": 15, "electron_masses_by_direction_mₑ": {"in the ab plane": 11, "along c": 45}, "electron_density_of_states_mass_mₑ": 9.9, "effective_density_of_conduction_states_at_300_K_per_cm3": 7.8e+20, "distance_to_the_next_conduction_band_of_its_spin_eV": 0.0, "hole_mass_mₑ": 16, "hole_masses_by_direction_mₑ": {"in the ab plane": 11, "along c": "over 50"}, "hole_density_of_states_mass_mₑ": 12, "effective_density_of_valence_states_at_300_K_per_cm3": 1e+21, "distance_to_the_next_valence_band_of_its_spin_eV": 0.48}, "structure": {"cell": {"a": 6.722, "c": 6.386}, "sites": [["K", "1a", 0, 0, 0], ["Na", "1d", "1/3", "2/3", 0.5], ["Os", "1f", "2/3", "1/3", 0.5], ["Cl", "6l", 0.3881, 0.0455, 0.7132]], "relaxed_in": "r²SCAN+rVV10", "starting_structure": "a calculated one from the Alexandria database"}, "ground_state": {"method": "r²SCAN+rVV10", "program": "dft", "energy_above_hull_meV_per_atom": 59, "magnetic_order": "antiferromagnetic"}, "notes_on_the_results": {"notes": ["Holes: 11.0 mₑ in the ab plane and 91 along c, with a harmonic mean of 15.6. Their density-of-states mass, with all bands and valleys, is 12.0 mₑ. At the edge's own wavevector, the next band of its spin lies 0.48 eV lower. Among the states within 0.1 eV of the edge, that vertical distance is no smaller.", "The gap of these bands, 0.46 eV, is well under HSE06's, 1.63, so their edges may be other states than the real ones, or have other shapes.", "The magnetic cell is twice as large as the crystal's primitive cell. That folds the bands, so the next band can be the same one, brought from another wavevector.", "A check of the slopes at some points suggests that the interpolation makes the electrons about 9% too heavy.", "The remaining notes are on the crystal's structure and ground state.", "In its magnetic order, a distortion strains the crystal by up to 0.8% and shifts atoms by up to 0.06 Å, which is averaged out in the structure that is given.", "By the formula's charges, its Os has four 5d electrons, and in an octahedron spin–orbit coupling usually leaves such an ion with no moment (J = 0). So the real crystal may well have no moments on Os, and no order of them. In our tests K₂OsBr₆ and Ba₂YIrO₆ kept their moments even with the coupling, though both are really non-magnetic (Warzanowski et al., doi:10.1103/PhysRevB.108.125120, 2023; and Hammerath et al., arXiv:1707.06027, 2017)."], "on_the_method": {"known_error": "We have no test on magnets or on bands as narrow as its electrons' and holes', whose masses depend strongly on the functional, and whose real carriers often hop as small polarons."}}, "run_times": {"this_property": ["r²SCAN+rVV10 single point with band energies, 4 runs (18 atoms, 90 k-points, spin-polarised): from 34 s (bands at 35 k-points) to 3.6 min (bands at 320 k-points) on 16 vCPUs, summing to 7.0 min.", "BoltzTraP2, band interpolation and Boltzmann transport (18 atoms, 8 bands, 96 irreducible k-points): 3 s on 4 vCPUs (Intel Xeon).", "Together these used 1.9 vCPU-hours."]}}